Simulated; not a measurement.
{"formula": "ZrBi3", "space_group": "Cmcm", "property": "optical response and colour of a metal", "method": {"name": "r²SCAN+rVV10", "program": "dft", "known_error": "In our tests on 21 metals, its reflectance near 633 nm missed the measured one by 4 percentage points in the median, but by 19 to 28 in copper, TiN and AuAl₂, and in an earlier test by 38 in VN."}, "notes": ["The spectrum is that of independent particles, without local fields or spin–orbit coupling. The free electrons' damping isn't calculated, but taken as 0.1 eV. The transitions between bands are smeared by 0.1 eV, and their lifetimes, which would smooth peaks and dips, are left out.", "A reflectance is a flat surface's at normal incidence, and the colour is that of its mirror reflection in daylight. They and ε are means over polarisations. The film is free-standing and has that mean ε, and the sunlight is AM1.5G. The sphere is far smaller than the wavelength, and a value for a range is a mean over photon energy.", "The lowest plasmon is taken as the first energy at which ε₁ rises through zero with an ε₂ under 2, or under 5 if that zero is sharp. The strongest peak of energy loss can lie far higher. Over 8 eV ε₁ often grazes zero, so the plasmon can be many eV wide, and another zero could have counted. Its energy hasn't been tested against measurement."], "values": {"unscreened_plasma_energy_of_free_electrons_eV": 3.89, "least_unscreened_plasma_energy_over_polarisations_eV": 3.19, "polarisation_of_plasmon_and_onset": "along c", "lowest_plasmon_eV": 16.17, "interband_onset_eV": null, "reflectance_percent": {"450 nm": 59, "550 nm": 61, "633 nm": 60, "650 nm": 60}, "permittivity_at_633_nm": {"ε1": 1.4, "ε2": 30}, "interband_ε2": {"0.5 eV": 53, "0.75 eV": 41, "1 eV": 41, "1.25 eV": 43, "1.5 eV": 32, "2 eV": 30, "3 eV": 20, "5 eV": 8.6}, "colour_CIELAB": {"L*": 82, "a*": 0, "b*": 1, "C*": 1}, "sunlight_absorbed_by_an_opaque_piece_percent": 39, "daylight_through_a_10_nm_film_percent": 15, "width_of_hyperbolic_range_eV": 0.0, "absorption_of_a_small_sphere_in_water_um2_per_um3": {"400 to 700 nm": 11, "700 to 1350 nm": 3.9}, "mean_interband_ε2_from_800_to_2500_nm": 42}, "structure": {"cell": {"a": 4.102, "b": 10.854, "c": 9.984}, "sites": [["Zr", "4c", 0, 0.2277, 0.25], ["Bi", "4c", 0, 0.9362, 0.25], ["Bi", "8f", 0, 0.3612, 0.5289]], "relaxed_in": "r²SCAN+rVV10", "starting_structure": "a calculated one from the Alexandria database"}, "ground_state": {"method": "r²SCAN+rVV10", "program": "dft", "energy_above_hull_meV_per_atom": 53, "magnetic_order": "none"}, "notes_on_the_results": {"notes": ["The free electrons' plasma energy is 3.89 eV (3.5 along a, 3.2 along b and 4.8 along c). The plasmon is given for light polarised along c, where the crystal conducts best. That polarisation's ε₁ first rises through zero at 1.11 eV, but with an ε₂ of 31 that is too damped to count as a plasmon. The lowest zero that is sharp, or has little loss, is the plasmon at 16.17 eV.", "For light polarised along c, the ε₂ of the transitions between bands is already over 1 at 0.3 eV, the lowest energy that is looked at, so no onset is given. A clear window, in which it stays under 1 just above the plasmon, is looked for only where the plasmon lies under 5 eV.", "At 633 nm, by axis, ε is 11 + 28i along a, −6.8 + 35i along b and 0.13 + 26i along c. Depending on the polarisation, it reflects 55% along a, 66% along b and 58% along c, a contrast of 11 points.", "The absorption of a small sphere of it in water has no strong, clear peak between 0.5 and 5 eV, but rises to 59 μm² per μm³ by 5 eV. The sphere's plasmon needs ε₁ near −3.5 and a small ε₂.", "From 1.24 eV to 2.30 eV, ε₁ is negative for one polarisation and positive for another, and that is the widest of several such stretches. But to count as hyperbolic it has to be larger in size than ε₂ in both, and no such range is 0.05 eV wide. Within that stretch it comes nearest at 2.09 eV, where ε is 8.4 + 32i along a, −8.8 + 34i along b and −0.62 + 25i along c.", "The remaining notes are on the crystal's structure and ground state.", "Spin–orbit coupling takes the ground state's density of states at the Fermi level from 0.44 to 0.58 per eV per atom."]}, "run_times": {"this_property": ["r²SCAN+rVV10 single point with independent-particle optics (8 atoms, 288 k-points, 144-point k-mesh for the optics, 129 bands, k·p interpolation between the k-points): 79 s on 4 vCPUs (AMD EPYC)."]}}